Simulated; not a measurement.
{"formula": "BaPd2Ga3", "space_group": "Cmcm", "property": "plasma frequency and Fermi velocity", "method": {"name": "r²SCAN", "program": "The DFT code and BoltzTraP2 26.3.1", "known_error": "In our tests on 28 metals, its plasma frequencies missed the measured ones by 13% in the median and were mostly too high, most of all in the magnets Fe and FeSn, at 1.7 and 2.6 times the measured."}, "notes": ["BoltzTraP2 interpolated the bands from 368 irreducible k-points. The sums over the Fermi surface are at 300 K, without spin–orbit coupling. The plasma frequency is Drude's, unscreened. All electrons are taken to have one mean free path λ, which isn't calculated. Correlations that make electrons heavier are left out."], "values": {"plasma_frequency_eV": 3.5, "rms_fermi_velocity_1e5_m_per_s": 4.6, "resistivity_times_mean_free_path_1e-16_ohm_m2": 20.0, "lowest_plasma_frequency_eV": 3.39, "highest_plasma_frequency_eV": 3.59, "resistivity_times_mean_free_path_along_best_axis_1e-16_ohm_m2": 15.5, "resistivity_times_mean_free_path_along_worst_axis_1e-16_ohm_m2": 25.7}, "structure": {"cell": {"a": 10.718, "b": 8.08, "c": 5.562}, "sites": [["Ba", "4c", 0, 0.1571, 0.25], ["Pd", "8e", 0.2994, 0, 0], ["Ga", "4c", 0, 0.5782, 0.25], ["Ga", "8g", 0.1921, 0.7783, 0.25]], "relaxed_in": "r²SCAN", "starting_structure": "a calculated one from the Alexandria database"}, "ground_state": {"method": "r²SCAN", "program": "dft", "energy_above_hull_meV_per_atom": 0, "magnetic_order": "none"}, "notes_on_the_results": {"notes": ["The plasma frequency is 3.59 eV along c, 3.53 along a and 3.39 along b, with a root mean square of 3.50. On their own k-mesh, these sums have 0.45 states per eV and atom at the Fermi level.", "The resistivity times λ is 15.5 × 10⁻¹⁶ Ω m² along c, 21.4 along b and 25.7 along a, with a harmonic mean of 20.0."]}, "run_times": {"this_property": ["r²SCAN single point with band energies, 5 runs (12 atoms, 192 k-points): from 12 s (bands at 58 k-points) to 38 s (bands at 320 k-points) on 16 vCPUs (AMD EPYC), summing to 2.2 min.", "BoltzTraP2, band interpolation and Boltzmann transport, 3 runs (12 atoms, 5 bands): from 3 s (58 irreducible k-points) to 4 s (368 irreducible k-points) on 4 vCPUs (Intel Xeon), summing to 10 s.", "Together these used 36 vCPU-minutes."]}}